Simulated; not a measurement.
{"formula": "RuP2", "space_group": "Pnnm", "property": "relaxed structure and ground state", "method": {"name": "PBE0", "program": "dft", "in_general": "The crystal is relaxed with density functional theory in a plane-wave PAW code, using PBE0, a hybrid functional with a quarter of exact exchange, with spin. DFT starts from a learned potential's guess (PET-MAD or PET-OMat) where that lies near the starting structure, and from the starting structure too where the guess goes far. A few collinear magnetic orders are tried wherever a moment survives, and the relaxation keeps the starting symmetry unless such an order lowers it. All this is at 0 K, for perfectly ordered crystals, without zero-point energy, spin–orbit coupling, a Hubbard U or long-range dispersion forces. Here r²SCAN relaxes each crystal first and searches its magnetic orders. PBE0 then relaxes it again on a coarser k-mesh, and its energy is corrected to the usual mesh by the change that r²SCAN shows between the two. In HSE06, where we tested it, that leaves an error of about 2 meV per atom in an insulator, and up to 20 in a metal. Where both functionals give a crystal no moments and a gap of over 0.15 eV, and r²SCAN shows that the coarser mesh displaces its structure, that is corrected in the same way."}, "values": {"volume_Å3_per_atom": 14.26, "density_g_per_cm3": 6.33, "formation_energy_eV_per_atom": -0.85, "band_gap_eV": 1.69, "least_direct_gap_eV": 2.5, "magnetic_order": "none"}, "structure": {"cell": {"a": 5.091, "b": 5.878, "c": 2.859}, "sites": [["Ru", "2a", 0, 0, 0], ["P", "4g", 0.1626, 0.3736, 0]], "relaxed_in": "PBE0", "starting_structure": "a measured one from the Crystallography Open Database", "before_relaxation": {"space_group": "Pnnm", "cell": {"a": 5.117, "b": 5.892, "c": 2.871}, "sites": [["Ru", "2a", 0, 0, 0], ["P", "4g", 0.1617, 0.3727, 0]]}}, "measured": ["Measured at an unlisted temperature: a = 5.117 Å, b = 5.892 Å and c = 2.871 Å (Acta Chemica Scandinavica A 31, 253, 1977; COD 9009913). The relaxed volume is 1.2% smaller. In the measured cell, the relaxed fractional coordinates put every atom within 0.01 Å of its measured place."], "notes_on_the_results": {"notes": ["Relaxed RuP₂: space group Pnnm, 6 atoms in the primitive cell, 14.26 Å³ per atom, 6.33 g/cm³", "Neighbours: Ru has 6 P (2 at 2.35 and 4 at 2.36 Å) and 2 Ru at 2.86 Å [RuP₆ octahedron, angles 75 to 105°]. P has 1 P at 2.22 Å and 3 Ru (1 at 2.35 and 2 at 2.36 Å).", "Formation energy: −0.850 eV per atom, from hcp Ru (space group P6_3/mmc) and black P (space group Cmce; measured enthalpies start from red P or else from white P, which lies higher).", "Magnetism: no moments. No lower state with moments came from a search in r²SCAN, or from a start with high spins in PBE0.", "r²SCAN had relaxed the crystal to 14.58 Å³ per atom.", "Band gap (PBE0): 1.69 eV, indirect, from the zone-boundary point k = (0, 0.5, 0.5) to a point near k = (0, 0, 0.22). The least direct gap is 2.50 eV, at a point near k = (0, 0.26, 0.24). On this structure r²SCAN's gap is 0.62 eV, and its least direct gap is 1.15 eV. Here k is in the reciprocal axes of the conventional cell."]}, "run_times": {"this_calculation": ["r²SCAN single point, 5 runs (6 atoms): from 6 s (108 k-points, spin-polarised) to 10 s (480 k-points) on 4 vCPUs (Intel Xeon), summing to 37 s.", "r²SCAN relaxation (6 atoms, 216 k-points, 6 steps): 11 s on 4 vCPUs (Intel Xeon).", "PBE0 single point, 3 runs (6 atoms): from 8 s (108 k-points) to 19 s (108 k-points, spin-polarised) on 16 vCPUs, summing to 38 s.", "PBE0 single point (6 atoms, 108 k-points, spin-polarised): 39 s on 16 vCPUs (AMD EPYC).", "PBE0 relaxation (6 atoms, 108 k-points, 6 steps): 33 s on 16 vCPUs (AMD EPYC).", "r²SCAN single point with band energies, 3 runs (6 atoms, 270 k-points): from 8 s (bands at 17 k-points) to 12 s (bands at 257 k-points) on 4 vCPUs (Intel Xeon), summing to 30 s.", "PBE0 single point with band energies (6 atoms, 250 k-points, bands at 7 k-points): 48 s on 16 vCPUs (Intel Xeon).", "Together these used 47 vCPU-minutes."]}}